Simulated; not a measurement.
{"formula": "C11H15ClN4", "space_group": "P2_1", "property": "orbital make-up of the electronic states", "method": {"name": "r²SCAN+rVV10, with Löwdin's projections of the states", "program": "our DFT code", "known_error": "In our tests on 61 crystals, our DFT code and VASP agreed within 0.05 eV on a centre and 1 point on a share nine times in ten, but another choice of orbitals often changes a share by 10 to 60% of itself, and typically moves a centre by 0.1 eV, or by 0.3 for an early metal's d and 0.7 for a metal's p."}, "notes": ["Our DFT code projects the states on free atoms' orbitals, made orthogonal by Löwdin's method, and our own script averages over energy, so counts and shares are approximate.", "A shell's centre is the mean energy of the middle 80% of its filled states, over all its element's atoms, and its marks are the means around their 10% and 90% points. Its count includes its share of the bonds, so a formally empty shell has one too.", "What a shell has below the lowest energy that is counted, as in the 2s bands of N, O and F, is left out, so its count can be short.", "Energies are from the valence-band top, and states are counted down to −12 eV. A shell may have gaps between its marks, so its centre is a mean and needn't be a level. Weight in a distant band can pull a mark far out, and the centre too.", "The shares of the highest filled and the lowest empty state are means over any states that are degenerate with them. Those within 0.3 eV can differ, since a flatter band nearby can outweigh that state.", "The rest of the states lies in shells that aren't named, such as most elements' outer s, or in no orbital, as between the atoms.", "The remaining notes are on the crystal's structure and ground state.", "In a crystal of molecules, the gap in r²SCAN+rVV10 was typically 35 to 45% narrower than by G₀W₀ in our tests."], "structure": {"cell": {"a": 5.146, "b": 11.318, "c": 10.232, "beta": 98.73}, "sites": [["C", "2a", -0.0082, 0, 0.3758], ["C", "2a", 0.0128, 0.5546, 0.1697], ["C", "2a", 0.0106, 0.8478, 0.9255], ["C", "2a", 0.0505, 0.4396, 0.8595], ["C", "2a", 0.0368, 0.1327, 0.3737], ["C", "2a", 0.1086, 0.1376, 0.7505], ["C", "2a", 0.1304, 0.9354, 0.8391], ["C", "2a", 0.3043, 0.8289, 0.1443], ["C", "2a", 0.3012, 0.8711, 0.2685], ["C", "2a", 0.331, 0.1621, 0.3909], ["C", "2a", 0.3796, 0.2881, 0.3974], ["H", "2a", -0.0048, 0.0934, 0.9288], ["H", "2a", 0.0494, 0.6716, 0.5451], ["H", "2a", 0.0658, 0.669, 0.719], ["H", "2a", 0.0845, 0.7594, 0.9106], ["H", "2a", 0.0988, 0.9602, 0.4652], ["H", "2a", 0.1191, 0.8973, 0.7404], ["H", "2a", 0.2034, 0.3453, 0.0967], ["H", "2a", 0.2163, 0.4807, 0.6273], ["H", "2a", 0.2192, 0.5438, 0.2136], ["H", "2a", 0.2311, 0.4884, 0.8925], ["H", "2a", 0.338, 0.9488, 0.8778], ["H", "2a", 0.4164, 0.1289, 0.3057], ["H", "2a", 0.4323, 0.1222, 0.4822], ["H", "2a", 0.4363, 0.7698, 0.1035], ["H", "2a", 0.4316, 0.8555, 0.3592], ["N", "2a", 0.0828, 0.8722, 0.0668], ["N", "2a", 0.0796, 0.9397, 0.2637], ["N", "2a", 0.2077, 0.2017, 0.6853], ["N", "2a", 0.4176, 0.3888, 0.4025], ["Cl", "2a", 0.4725, 0.1365, 0.075]], "relaxed_in": "r²SCAN+rVV10", "starting_structure": "a measured one from the Crystallography Open Database"}, "values": {"filled_shells": {"C 2p": {"electrons_per_atom": 2.8, "centre_eV": -5.08, "lower_mark_eV": -8.8, "upper_mark_eV": -1.8}, "H 1s": {"electrons_per_atom": 0.7, "centre_eV": -5.47, "lower_mark_eV": -9.6, "upper_mark_eV": -2.8}, "N 2p": {"electrons_per_atom": 3.3, "centre_eV": -4.14, "lower_mark_eV": -9.1, "upper_mark_eV": -2.0}, "Cl 3p": {"electrons_per_atom": 5.8, "centre_eV": -0.13, "lower_mark_eV": -0.4, "upper_mark_eV": 0.0}}, "shares_within_0.3_eV_of_the_valence_band_top_percent": {"Cl 3p": 90, "C 2p": 6, "N 2p": 1, "H 1s": 1, "the rest": 2}, "shares_within_0.3_eV_of_the_conduction_band_bottom_percent": {"C 2p": 55, "N 2p": 33, "H 1s": 4, "the rest": 8}, "shares_of_the_highest_filled_state_percent": {"Cl 3p": 78, "C 2p": 18, "N 2p": 2, "the rest": 2}, "shares_of_the_lowest_empty_state_percent": {"C 2p": 56, "N 2p": 33, "H 1s": 4, "Cl 3p": 1, "the rest": 7}}, "ground_state": {"method": "r²SCAN+rVV10", "program": "our DFT code", "energy_above_hull_meV_per_atom": 210, "magnetic_order": "none"}, "notes_on_the_results": {"notes": ["The remaining notes are on the crystal's structure and ground state.", "Its volume ends 7% smaller than in the measured structure from which it began. The calculation leaves out thermal and zero-point expansion."]}, "run_times": {"this_property": ["Our DFT code, r²SCAN+rVV10 single point with density of states (62 atoms, 45 k-points, 330-point k-mesh for the density of states): 2.1 min on 16 vCPUs (AMD EPYC)."]}}